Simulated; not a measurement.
{"material": "amorphous SiO₂/largely crystalline HfO₂ with an oxide layer of 75% Sc and 25% Bi", "family": "dipole layers between amorphous silica and largely crystalline hafnia", "design": {"dopant": "Bi", "codopant": "Sc", "share": 75}, "added_cations_1e14_per_cm2": {"Bi": 1.81, "Sc": 5.44}, "method": "Learned potentials made this structure. NEP89 quenched the two films, and PET-MAD relaxed them, and then, with every mass set to 25 u, melted the middle of the stack at 5000 K, held it at 3200 K for 4.5 ps, cooled it to 1400 K in 9 ps and then to 100 K, and relaxed it. r²SCAN at 500 eV (PAW, Γ point, dipole correction) then relaxed it for up to 12 steps, towards 0.12 eV/Å. Atoms tagged 0 stayed where the potentials put them, and those tagged 2 moved as one body. The undoped stacks' and crystalline oxides' values were calculated beforehand in the DFT code, with the same PAW files. A threshold shift is the vacuum step of a blank, which is the same stack with a layer of HfO₂, less this stack's.", "check_against_measurements": "This method missed its check: for six elements, differences between mean shifts were 0.32 V off, where 0.25 was allowed and predicting no change gives 0.44. That supports a large change's direction, and not its size. The other quantities are unchecked. No measured shift was compared for Bi. Measured with Sc alone, in other stacks: −0.05 V for a whole film of its oxide, with fixed charge taken out (Adachi et al., ECS Transactions 11(4), 157, 2007).", "limits": "There is no silicon channel, gate metal or fixed charge, and the layer was put at the interface by hand. The potentials have no explicit long-range electrostatics. PET-MAD's energies favour large dipoles more than r²SCAN's do, so it probably exaggerates differences between layers. The slab's free faces can set its gap. The melt's height is fixed by an assumed volume for each oxide, which the added thickness mostly repeats.", "note": "This is one small glass. Its step scatters from glass to glass by 0.6 to 1.2 V, depending on the layer, so only the mean of many is a prediction. A state's shares are as the DFT code divides it among the atoms, and another division would give other shares.", "zero_of_the_shifts": "The blank only adds HfO₂ to HfO₂, which should shift nothing, yet its vacuum step lies 0.26 ± 0.05 V from that of the stack with no layer, for an unknown cause. So the zero of these shifts is unsure by about that much, and those from the blank were mostly more negative than the measured ones.", "threshold_shift_of_all_cells_V": {"mean": -0.292, "standard_error": 0.066, "cells": 126, "mean_from_the_stack_with_no_layer": -0.022}, "r2SCAN": {"vacuum_step_hafnia_less_silica_eV": -1.542, "slab_gap_eV": 3.402, "highest_filled_state_shares": {"O": 0.94, "Si": 0.03, "Hf": 0.0, "Sc": 0.03, "Bi": 0.0}, "lowest_empty_state_shares": {"O": 0.39, "Si": 0.01, "Hf": 0.09, "Sc": 0.17, "Bi": 0.35}, "threshold_shift_V": -0.007, "largest_force_left_eV_per_angstrom": 0.828, "dopants": {"Bi": {"effective_coordination_number": 4.29, "oxygen_bond_angstrom": 2.24, "share_of_its_oxygens_on_Si": 0.11, "share_of_its_oxygens_on_Hf": 1.0}, "Sc": {"effective_coordination_number": 4.68, "oxygen_bond_angstrom": 2.069, "share_of_its_oxygens_on_Si": 0.41, "share_of_its_oxygens_on_Hf": 0.63}}, "Si_O_Si_bridges": 42, "oxygens_on_one_Si": 12, "O_O_bonds": 0}, "structure_from_the_learned_potentials": {"cell_angstrom": [10.5, 10.5, 29.0], "elements": "O O Si O O O O O O O Si O O O Si Si O O Si Si O O Si Si O O Si O Si Si O Si Si Si Si Si O Si Si O Si O Si O O O O O Si O O O O O O Si O O O O O O O Si O O Si O O O O O Hf O O Hf O O O O O Hf Hf Hf O Hf O O O O Hf O O O Hf O O Hf Hf O O O O O O O Hf O O O Hf Hf Hf O O O O O O O O Hf O O O Hf Hf Hf O Hf O Hf O O Hf O O O O Hf Hf Hf O O Sc O O Sc O Bi O Bi O Sc Sc O O O O O Sc O Sc O", "tags": "01011101001011010000100101111100011100000000010100001111011111011111100021121221221111222221221111221121121221112112212122112112122221121122122111111111111111111111", "positions_angstrom": [[8.918, 8.432, 8.458], [3.432, 0.224, 12.581], [9.775, 1.052, 7.224], [8.019, 10.249, 10.166], [9.535, 8.364, 11.298], [5.603, 0.544, 11.124], [4.837, 8.443, 8.056], [9.503, 6.357, 13.108], [6.283, 1.078, 8.672], [0.777, 1.049, 6.637], [6.267, 8.061, 11.9], [5.702, 6.305, 5.627], [1.791, 1.898, 9.333], [4.958, 6.399, 10.009], [7.134, 6.383, 6.5], [1.802, 8.358, 14.555], [3.78, 4.45, 5.372], [2.109, 9.531, 5.512], [1.842, 8.138, 6.353], [5.511, 2.351, 8.026], [6.978, 8.985, 12.996], [2.535, 3.349, 7.326], [4.111, 5.93, 6.023], [8.299, 3.655, 10.558], [6.579, 3.515, 7.803], [1.306, 9.699, 15.27], [0.325, 1.662, 10.007], [4.381, 4.705, 11.866], [9.901, 7.972, 12.85], [8.481, 8.715, 10.039], [4.159, 5.885, 7.647], [8.142, 3.76, 7.525], [2.794, 3.078, 8.895], [2.891, 1.645, 13.204], [2.9, 4.17, 11.519], [8.755, 4.929, 13.432], [8.94, 2.442, 6.925], [2.239, 0.499, 6.21], [9.228, 8.556, 6.867], [8.087, 7.658, 6.098], [5.133, 6.892, 8.49], [8.111, 5.044, 6.5], [3.501, 2.99, 6.062], [4.367, 2.756, 9.095], [4.866, 2.257, 6.552], [0.409, 0.984, 11.461], [2.849, 6.98, 5.704], [6.873, 4.587, 10.727], [3.508, 9.333, 8.385], [3.264, 0.193, 7.491], [6.653, 6.576, 8.042], [2.259, 8.384, 7.922], [7.118, 7.951, 10.492], [1.695, 4.698, 12.486], [2.92, 2.58, 11.854], [4.269, 10.113, 11.321], [0.204, 7.961, 6.41], [2.54, 4.319, 9.94], [7.623, 2.179, 10.723], [6.133, 6.517, 12.355], [4.772, 8.638, 11.703], [6.85, 5.005, 18.008], [8.663, 4.085, 9.036], [6.884, 0.874, 10.168], [3.475, 9.874, 9.916], [8.847, 3.997, 12.12], [5.64, 5.483, 11.187], [10.177, 3.082, 10.505], [9.968, 4.193, 14.295], [9.102, 10.183, 6.615], [2.8, 1.732, 5.279], [9.939, 0.973, 8.844], [10.373, 7.926, 23.294], [3.939, 2.258, 14.359], [8.551, 5.094, 20.072], [6.872, 2.678, 23.297], [5.076, 4.968, 20.152], [1.625, 3.972, 23.668], [3.372, 1.203, 21.907], [5.206, 2.499, 19.438], [10.371, 9.178, 21.711], [3.373, 2.677, 23.294], [3.56, 3.777, 16.189], [10.321, 8.972, 19.58], [5.681, 3.3, 16.048], [6.637, 5.272, 15.962], [8.623, 1.533, 23.721], [3.372, 6.454, 21.909], [6.874, 6.453, 21.908], [8.621, 9.222, 23.669], [8.623, 5.341, 22.196], [8.76, 10.398, 19.955], [10.374, 6.456, 21.905], [1.622, 1.531, 23.719], [3.252, 8.985, 19.545], [4.549, 5.573, 15.798], [6.392, 7.446, 15.586], [1.664, 1.129, 18.352], [3.373, 7.927, 23.296], [5.122, 1.531, 23.72], [10.049, 7.746, 17.865], [3.351, 4.764, 17.948], [10.372, 1.204, 21.908], [8.553, 10.028, 16.28], [3.371, 8.079, 14.639], [5.123, 6.781, 23.721], [7.277, 9.121, 14.946], [6.872, 9.177, 21.712], [10.372, 3.928, 21.714], [3.688, 7.682, 18.07], [7.086, 9.226, 19.55], [8.747, 1.121, 17.709], [6.874, 7.926, 23.296], [3.261, 10.332, 18.067], [1.653, 5.043, 20.016], [5.118, 3.972, 23.669], [8.619, 3.973, 23.671], [5.112, 9.993, 19.936], [6.873, 1.204, 21.909], [8.427, 2.482, 16.314], [8.625, 6.781, 23.721], [5.122, 0.091, 22.196], [8.603, 5.698, 16.349], [1.555, 7.848, 19.723], [3.372, 3.927, 21.711], [3.456, 3.725, 19.612], [6.79, 3.85, 19.621], [1.621, 0.092, 22.193], [1.612, 10.36, 20.034], [5.122, 5.342, 22.196], [5.122, 9.221, 23.669], [8.621, 0.092, 22.196], [6.872, 3.926, 21.713], [6.923, 7.797, 18.225], [8.465, 6.446, 18.409], [1.621, 9.222, 23.667], [8.687, 7.844, 19.988], [10.218, 4.974, 18.137], [3.373, 9.176, 21.711], [10.373, 2.677, 23.297], [10.337, 3.632, 19.585], [1.622, 5.342, 22.196], [1.621, 6.781, 23.721], [1.681, 2.526, 19.786], [0.277, 2.726, 12.482], [0.107, 2.41, 17.776], [9.262, 8.684, 14.182], [4.986, 0.931, 18.242], [0.049, 10.34, 17.915], [6.122, 2.023, 14.436], [1.051, 7.985, 13.083], [1.705, 6.322, 18.146], [1.724, 4.384, 15.668], [1.062, 5.536, 14.203], [10.242, 8.956, 16.198], [5.996, 0.134, 15.303], [1.437, 1.831, 13.83], [3.288, 2.263, 17.581], [1.031, 7.166, 15.458], [8.481, 2.626, 19.258], [4.43, 7.507, 16.177], [7.338, 4.764, 14.142], [9.82, 3.903, 16.381], [6.884, 0.352, 18.198]]}, "structure_after_r2SCAN": {"cell_angstrom": [10.5, 10.5, 29.0], "elements": "O O Si O O O O O O O Si O O O Si Si O O Si Si O O Si Si O O Si O Si Si O Si Si Si Si Si O Si Si O Si O Si O O O O O Si O O O O O O Si O O O O O O O Si O O Si O O O O O Hf O O Hf O O O O O Hf Hf Hf O Hf O O O O Hf O O O Hf O O Hf Hf O O O O O O O Hf O O O Hf Hf Hf O O O O O O O O Hf O O O Hf Hf Hf O Hf O Hf O O Hf O O O O Hf Hf Hf O O Sc O O Sc O Bi O Bi O Sc Sc O O O O O Sc O Sc O", "tags": "01011101001011010000100101111100011100000000010100001111011111011111100021121221221111222221221111221121121221112112212122112112122221121122122111111111111111111111", "positions_angstrom": [[8.918, 8.432, 8.458], [3.427, 0.216, 12.526], [9.775, 1.052, 7.224], [8.027, 10.259, 10.181], [9.531, 8.293, 11.194], [5.608, 0.552, 11.118], [4.837, 8.443, 8.056], [9.622, 6.28, 13.039], [6.283, 1.078, 8.672], [0.777, 1.049, 6.637], [6.286, 8.099, 11.864], [5.702, 6.305, 5.627], [1.881, 1.817, 9.297], [4.907, 6.463, 10.016], [7.134, 6.383, 6.5], [1.969, 8.373, 14.211], [3.78, 4.45, 5.372], [2.109, 9.531, 5.512], [1.842, 8.138, 6.353], [5.511, 2.351, 8.026], [7.004, 9.052, 12.94], [2.535, 3.349, 7.326], [4.111, 5.93, 6.023], [8.113, 3.719, 10.493], [6.579, 3.515, 7.803], [1.433, 9.661, 14.995], [0.409, 1.617, 9.972], [4.322, 4.797, 11.887], [9.974, 7.897, 12.701], [8.467, 8.723, 10.001], [4.159, 5.885, 7.647], [8.142, 3.76, 7.525], [2.794, 3.078, 8.895], [3.014, 1.682, 13.104], [2.904, 4.187, 11.45], [8.809, 4.869, 13.294], [8.94, 2.442, 6.925], [2.239, 0.499, 6.21], [9.228, 8.556, 6.867], [8.087, 7.658, 6.098], [5.133, 6.892, 8.49], [8.111, 5.044, 6.5], [3.501, 2.99, 6.062], [4.367, 2.756, 9.095], [4.866, 2.257, 6.552], [0.42, 0.903, 11.419], [2.849, 6.98, 5.704], [6.707, 4.589, 10.658], [3.508, 9.333, 8.385], [3.264, 0.193, 7.491], [6.653, 6.576, 8.042], [2.259, 8.384, 7.922], [7.098, 7.974, 10.447], [1.702, 4.688, 12.403], [3.002, 2.601, 11.746], [4.277, 10.113, 11.288], [0.204, 7.961, 6.41], [2.553, 4.353, 9.881], [7.615, 2.198, 10.704], [6.167, 6.551, 12.331], [4.795, 8.649, 11.675], [7.153, 4.729, 17.773], [8.663, 4.085, 9.036], [6.885, 0.874, 10.161], [3.474, 9.87, 9.905], [8.86, 4.086, 11.9], [5.562, 5.556, 11.194], [10.432, 3.088, 10.445], [10.007, 4.024, 14.066], [9.102, 10.183, 6.615], [2.8, 1.732, 5.279], [9.939, 0.973, 8.844], [10.667, 7.532, 22.977], [4.171, 2.271, 14.151], [8.855, 4.739, 19.784], [7.167, 2.284, 22.98], [5.37, 4.593, 19.846], [1.92, 3.578, 23.352], [3.667, 0.809, 21.59], [5.466, 2.207, 18.872], [10.665, 8.784, 21.394], [3.667, 2.283, 22.978], [3.667, 3.598, 15.801], [10.631, 8.638, 19.28], [5.859, 3.163, 15.948], [6.762, 5.19, 15.825], [8.917, 1.139, 23.404], [3.667, 6.06, 21.592], [7.168, 6.059, 21.592], [8.915, 8.828, 23.352], [8.917, 4.947, 21.879], [9.058, 10.064, 19.628], [10.668, 6.062, 21.588], [1.916, 1.137, 23.402], [3.564, 8.721, 19.204], [4.649, 5.397, 15.41], [6.474, 7.327, 15.365], [1.959, 0.819, 17.966], [3.667, 7.533, 22.979], [5.416, 1.137, 23.403], [10.338, 7.444, 17.574], [3.638, 4.473, 17.657], [10.666, 0.81, 21.591], [8.725, 9.744, 16.165], [3.539, 8.121, 14.196], [5.418, 6.387, 23.404], [7.382, 9.008, 14.876], [7.166, 8.783, 21.395], [10.666, 3.534, 21.397], [3.87, 7.441, 17.649], [7.337, 8.908, 19.237], [9.0, 0.808, 17.527], [7.168, 7.532, 22.979], [3.638, 10.116, 17.741], [1.89, 4.686, 19.698], [5.413, 3.578, 23.352], [8.913, 3.579, 23.354], [5.403, 9.496, 19.693], [7.167, 0.81, 21.592], [8.572, 2.151, 16.039], [8.919, 6.387, 23.404], [5.417, -0.303, 21.879], [8.78, 5.51, 16.039], [1.867, 7.514, 19.435], [3.667, 3.533, 21.394], [3.774, 3.378, 19.276], [7.06, 3.477, 19.305], [1.916, -0.303, 21.876], [1.928, 10.027, 19.68], [5.417, 4.947, 21.88], [5.416, 8.827, 23.352], [8.915, -0.302, 21.879], [7.166, 3.532, 21.396], [7.219, 7.48, 17.911], [8.763, 6.143, 18.17], [1.915, 8.828, 23.35], [8.988, 7.51, 19.707], [10.425, 4.666, 17.826], [3.667, 8.782, 21.395], [10.667, 2.283, 22.98], [10.639, 3.32, 19.278], [1.916, 4.948, 21.88], [1.916, 6.387, 23.404], [1.998, 2.181, 19.413], [0.322, 2.68, 12.371], [0.331, 2.112, 17.463], [9.324, 8.567, 14.039], [5.295, 0.748, 17.433], [0.325, 10.042, 17.626], [6.467, 1.954, 14.39], [1.112, 7.987, 12.823], [1.972, 6.011, 17.859], [1.762, 4.284, 15.522], [1.082, 5.466, 14.083], [10.459, 8.736, 15.963], [6.112, 0.092, 15.388], [1.593, 1.923, 13.773], [3.422, 1.987, 17.042], [1.322, 7.147, 15.184], [8.766, 2.298, 19.008], [4.46, 7.326, 15.729], [7.383, 4.626, 13.976], [10.02, 3.595, 16.123], [7.115, 0.098, 18.007]]}, "run_times": ["melt and quench of 2 cells with the learned potential PET-MAD, 64 runs (164 atoms): 3,296 to 5,388 s each on 4 vCPUs (AMD EPYC).", "r²SCAN relaxation, 126 runs (164 atoms): 92 to 1,962 s each on 16 vCPUs (AMD EPYC, Intel Xeon).", "HSE06 single point, 4 runs (164 atoms): 405 to 858 s each on 16 vCPUs (AMD EPYC, Intel Xeon)."]}